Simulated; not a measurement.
{"formula": "CePd2Sn2", "space_group": "P2_1/m", "property": "a calculation that gave no result", "of": {"calculation": "a swap", "settings": {"elements": "metals"}}, "method": {"name": "a swap, for the crystal as relaxed in r²SCAN", "program": "dft"}, "notes": ["The remaining notes are on the crystal's structure and ground state.", "r²SCAN leaves the 4f electron of trivalent Ce at the Fermi level, which can make an insulator a metal. A partly filled 4f shell has several states in r²SCAN, and a calculation can end in one that is up to 0.1 eV per atom above the lowest.", "r²SCAN can give a metal moments that are too large, or that the real one lacks, and can choose the wrong order."], "caution": "Some of these results are doubtful; see the notes after them.", "structure": {"cell": {"a": 4.64, "b": 4.617, "c": 10.503, "beta": 91.29}, "sites": [["Ce", "2e", 0.239, 0.25, 0.2446], ["Pd", "2e", 0.2558, 0.25, 0.6289], ["Pd", "2e", 0.7889, 0.25, 0.001], ["Sn", "2e", 0.2798, 0.25, 0.8767], ["Sn", "2e", 0.7499, 0.25, 0.5004]], "relaxed_in": "r²SCAN", "starting_structure": "a calculated one from the Materials Project"}, "ground_state": {"method": "r²SCAN", "program": "dft", "energy_above_hull_meV_per_atom": 0, "magnetic_order": "antiferromagnetic", "kind_of_order_is_decided_in_this_method": false}, "notes_on_the_results": {"notes": ["Those differ slightly, which adds to the error of any difference between the runs, and can by itself fail a check.", "It was stopped before it finished.", "The remaining notes are on the crystal's structure and ground state.", "The crystal's relaxation began in space group P4/nmm with 10 atoms in the primitive cell, and didn't keep that symmetry.", "The magnetic order is undecided, since the lowest states are too close to rank with confidence."]}, "run_times": {"this_calculation": ["The learned potential PET-OMat, relaxations of a supercell with an antisite pair (60 atoms, 15 defect positions): 2.2 min on 16 vCPUs (AMD EPYC).", "r²SCAN relaxation in a fixed cell, 6 runs (60 atoms, 12 k-points, spin-polarised): from 7.1 min (6 steps) to 25 min (24 steps) on 16 vCPUs (AMD EPYC), summing to 83 min.", "r²SCAN single point, with its SCF unconverged, 7 runs (spin-polarised): from 8.8 min (20 atoms, 360 k-points) to 38 min (60 atoms, 12 k-points) on 16 vCPUs (AMD EPYC), summing to 3.6 h.", "r²SCAN relaxation in a fixed cell, with its SCF unconverged, 6 runs (60 atoms, 12 k-points, spin-polarised): from 36 min to 98 min (3 steps) on 16 vCPUs (AMD EPYC), summing to 4.9 h.", "r²SCAN relaxation in a fixed cell (60 atoms, 12 k-points, spin-polarised, 20 steps): 4.1 h on 16 vCPUs (AMD EPYC).", "r²SCAN relaxation in a fixed cell, 2 runs (60 atoms, 12 k-points, spin-polarised): 3.7 h (8 steps) and 4.1 h (7 steps) on 32 vCPUs (AMD EPYC).", "r²SCAN single point (20 atoms, 36 k-points, spin-polarised): 4.0 min on 16 vCPUs (AMD EPYC).", "r²SCAN single point, 2 runs (spin-polarised): 10 min (20 atoms, 360 k-points) and 1.7 h (60 atoms, 12 k-points) on 32 vCPUs.", "r²SCAN single point, 10 runs (60 atoms, 12 k-points, spin-polarised): 3.7 to 5.9 min each on 16 vCPUs (AMD EPYC), summing to 49 min.", "r²SCAN relaxation in a fixed cell, unfinished, 4 runs (60 atoms, 12 k-points, spin-polarised): 5.0 h each on 32 vCPUs (AMD EPYC), summing to 20 h.", "Together these used 1188 vCPU-hours."]}}